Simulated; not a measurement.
{"formula": "Ba2Pd6ZnBi", "space_group": "C2/m", "property": "optical response and colour of a metal", "method": {"name": "r²SCAN", "program": "dft", "known_error": "In our tests on 21 metals, its reflectance near 633 nm missed the measured one by 4 percentage points in the median, but by 19 to 28 in copper, TiN and AuAl₂, and in an earlier test by 38 in VN."}, "notes": ["The spectrum is that of independent particles, without local fields or spin–orbit coupling. The free electrons' damping isn't calculated, but taken as 0.1 eV. The transitions between bands are smeared by 0.1 eV, and their lifetimes, which would smooth peaks and dips, are left out.", "A reflectance is a flat surface's at normal incidence, and the colour is that of its mirror reflection in daylight. They and ε are means over polarisations. The film is free-standing and has that mean ε, and the sunlight is AM1.5G. The sphere is far smaller than the wavelength, and a value for a range is a mean over photon energy.", "The lowest plasmon is taken as the first energy at which ε₁ rises through zero with an ε₂ under 2, or under 5 if that zero is sharp."], "values": {"unscreened_plasma_energy_of_free_electrons_eV": 2.35, "least_unscreened_plasma_energy_over_polarisations_eV": 1.73, "polarisation_of_plasmon_and_onset": "in the direction in which the crystal conducts best", "lowest_plasmon_eV": null, "interband_onset_eV": null, "reflectance_percent": {"450 nm": 52, "550 nm": 55, "633 nm": 53, "650 nm": 52}, "permittivity_at_633_nm": {"ε1": 2.3, "ε2": 21}, "interband_ε2": {"0.5 eV": 38, "0.75 eV": 29, "1 eV": 29, "1.25 eV": 22, "1.5 eV": 19, "2 eV": 21, "3 eV": 9.1, "5 eV": 4.3}, "colour_CIELAB": {"L*": 79, "a*": -1, "b*": 2, "C*": 2}, "sunlight_absorbed_by_an_opaque_piece_percent": 47, "daylight_through_a_10_nm_film_percent": 25, "width_of_hyperbolic_range_eV": 0.0, "absorption_of_a_small_sphere_in_water_um2_per_um3": {"400 to 700 nm": 20, "700 to 1350 nm": 5.8}, "mean_interband_ε2_from_800_to_2500_nm": 27}, "structure": {"cell": {"a": 12.532, "b": 5.703, "c": 8.761, "beta": 131.6}, "sites": [["Ba", "4i", 0.2619, 0, 0.7199], ["Pd", "4i", 0.2439, 0, 0.0992], ["Pd", "8j", 0.0228, 0.2386, 0.7758], ["Zn", "2a", 0, 0, 0], ["Bi", "2d", 0, 0.5, 0.5]], "relaxed_in": "r²SCAN", "starting_structure": "a calculated one from the Alexandria database"}, "ground_state": {"method": "r²SCAN", "program": "dft", "energy_above_hull_meV_per_atom": 85, "magnetic_order": "none"}, "notes_on_the_results": {"notes": ["The free electrons' plasma energy is 2.35 eV (2.7 along b, 2.5 at 26° from c and 1.7 at 16° from a). The plasmon is given for light polarised in the direction in which the crystal conducts best. That polarisation's ε₁ first rises through zero at 0.62 eV, but with an ε₂ of 37 that is too damped to count as a plasmon. That polarisation has no plasmon up to 24 eV.", "For light polarised in the direction in which the crystal conducts best, the ε₂ of the transitions between bands is already over 1 at 0.3 eV, the lowest energy that is looked at, so no onset is given.", "At 633 nm, by axis, ε is −0.35 + 21i nearly perpendicular to the ab plane, 2.7 + 19i along b and 4.6 + 23i at 3° from a. Depending on the polarisation, the reflectance runs from 51 to 54%, a contrast of 3 points.", "The absorption of a small sphere of it in water has no strong, clear peak between 0.5 and 5 eV, but rises to 79 μm² per μm³ by 5 eV. The sphere's plasmon needs ε₁ near −3.5 and a small ε₂.", "From 4.91 eV to 7.42 eV, ε₁ is negative for one polarisation and positive for another, and that is the widest of several such stretches. But to count as hyperbolic it has to be larger in size than ε₂ in both, and no such range is 0.05 eV wide. Within that stretch it comes nearest at 5.72 eV, where ε is −1.3 + 4.4i at 8° from c and 0.72 + 4.0i along b."]}, "run_times": {"this_property": ["r²SCAN single point with independent-particle optics (10 atoms, 288 k-points, 144-point k-mesh for the optics, 184 bands, k·p interpolation between the k-points): 72 s on 16 vCPUs (Intel Xeon)."]}}